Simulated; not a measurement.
{"formula": "SrMg4ZnIn2", "space_group": "R-3m", "property": "optical response and colour of a metal", "method": {"name": "r²SCAN", "program": "dft", "known_error": "In our tests on 21 metals, its reflectance near 633 nm missed the measured one by 4 percentage points in the median, but by 19 to 28 in copper, TiN and AuAl₂, and in an earlier test by 38 in VN."}, "notes": ["The spectrum is that of independent particles, without local fields or spin–orbit coupling. The free electrons' damping isn't calculated, but taken as 0.1 eV. The transitions between bands are smeared by 0.1 eV, and their lifetimes, which would smooth peaks and dips, are left out.", "A reflectance is a flat surface's at normal incidence, and the colour is that of its mirror reflection in daylight. They and ε are means over polarisations. The film is free-standing and has that mean ε, and the sunlight is AM1.5G. The sphere is far smaller than the wavelength, and a value for a range is a mean over photon energy.", "The lowest plasmon is taken as the first energy at which ε₁ rises through zero with an ε₂ under 2, or under 5 if that zero is sharp. The strongest peak of energy loss can lie far higher. Over 8 eV ε₁ often grazes zero, so the plasmon can be many eV wide, and another zero could have counted. Its energy hasn't been tested against measurement."], "values": {"unscreened_plasma_energy_of_free_electrons_eV": 4.16, "least_unscreened_plasma_energy_over_polarisations_eV": 2.87, "polarisation_of_plasmon_and_onset": "across c", "lowest_plasmon_eV": 10.97, "interband_onset_eV": null, "reflectance_percent": {"450 nm": 80, "550 nm": 78, "633 nm": 75, "650 nm": 76}, "permittivity_at_633_nm": {"ε1": -24, "ε2": 30}, "interband_ε2": {"0.5 eV": 70, "0.75 eV": 59, "1 eV": 61, "1.25 eV": 60, "1.5 eV": 51, "2 eV": 28, "3 eV": 7.3, "5 eV": 1.7}, "plasmonic_quality_−ε1/ε2_at_633_nm": 0.81, "colour_CIELAB": {"L*": 90, "a*": -1, "b*": -2, "C*": 2}, "sunlight_absorbed_by_an_opaque_piece_percent": 26, "daylight_through_a_10_nm_film_percent": 14, "width_of_hyperbolic_range_eV": 0.0, "absorption_of_a_small_sphere_in_water_um2_per_um3": {"400 to 700 nm": 8.2, "700 to 1350 nm": 2.5}, "mean_interband_ε2_from_800_to_2500_nm": 61}, "structure": {"cell": {"a": 4.944, "c": 27.761}, "sites": [["Sr", "3a", 0, 0, 0], ["Mg", "6c", 0, 0, 0.135], ["Mg", "6c", 0, 0, 0.4046], ["Zn", "3b", 0, 0, 0.5], ["In", "6c", 0, 0, 0.2522]], "relaxed_in": "r²SCAN", "starting_structure": "a calculated one from the Alexandria database"}, "ground_state": {"method": "r²SCAN", "program": "dft", "energy_above_hull_meV_per_atom": 108, "magnetic_order": "none"}, "notes_on_the_results": {"notes": ["The free electrons' plasma energy is 4.16 eV (4.7 across c and 2.9 along c). The plasmon is given for light polarised across c, where the crystal conducts best. That polarisation's ε₁ first rises through zero at 0.74 eV, but with an ε₂ of 57 that is too damped to count as a plasmon. The lowest zero that is sharp, or has little loss, is the plasmon at 10.97 eV.", "Up to 8 eV, the mean ε₂ of the transitions between bands has local peaks of 73 at 0.6 eV and 69 at 1.1 eV. For light polarised across c, the ε₂ of the transitions between bands is already over 1 at 0.3 eV, the lowest energy that is looked at, so no onset is given. A clear window, in which it stays under 1 just above the plasmon, is looked for only where the plasmon lies under 5 eV.", "At 633 nm, by axis, ε is −30 + 32i across c and −13 + 26i along c. Depending on the polarisation, it reflects 79% across c and 68% along c, a contrast of 11 points.", "The absorption of a small sphere of it in water has no strong, clear peak between 0.5 and 5 eV, but rises to 278 μm² per μm³ by 5 eV. The sphere's plasmon needs ε₁ near −3.5 and a small ε₂.", "From 0.3 eV, the lowest energy that is looked at, to 0.74 eV, ε₁ is negative for one polarisation and positive for another. But to count as hyperbolic it has to be larger in size than ε₂ in both, and no such range is 0.05 eV wide. Within that stretch it comes nearest at 0.37 eV, where ε is −76 + 79i across c and 61 + 67i along c."]}, "run_times": {"this_property": ["r²SCAN single point with independent-particle optics (8 atoms, 392 k-points, 105 bands, k·p interpolation between the k-points): 65 s on 4 vCPUs (AMD EPYC)."]}}